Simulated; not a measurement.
{"formula": "Ti3AlC", "space_group": "Pm-3m", "property": "phonon spectrum", "method": {"name": "harmonic phonons by finite displacements in r²SCAN", "program": "Our DFT code for the forces and phonopy 4.13 for the interpolation, with our own scripts for the force constants and sums", "known_error": "In our tests of r²SCAN, 11 of 136 crystals with a measured structure had an imaginary mode, and in 7 crystals whose lowest mode was at 20i to 73i cm⁻¹, VASP's lay within 9 cm⁻¹ of it."}, "notes": ["The force constants are from frozen waves at 6 distinct wavevectors, on a superlattice that is at least 14 Å across. The softest waves were calculated again with more k-points.", "The electrons are smeared by 0.15 eV, which weakens any anomaly that comes from the Fermi surface.", "The zone's boundary is listed only where a wave doubles the cell.", "In a metal an imaginary mode can depend on the functional: in our test on a compound without moments, one of about 70i cm⁻¹ in r²SCAN was a real 75 in PBEsol.", "The k-points can move a metal's low modes far: in our tests a denser mesh raised one by half in one metal, and made a large imaginary one real in another.", "The dispersion's lines are in the reciprocal axes of the conventional cell, and run from Γ up to the wave that doubles the primitive cell. A point with * is interpolated, which is least sure for the lowest branches, and can make a real mode imaginary.", "A negative frequency is an imaginary one."], "caution": "Some of these results are doubtful; see the notes after them.", "values": {"has_imaginary_modes": true, "most_imaginary_frequency_cm-1": -35, "most_imaginary_at": "M", "highest_frequency_cm-1": 692, "optical_frequencies_at_gamma_cm-1": [222, 222, 222, 267, 267, 267, 268, 268, 268, 692, 692, 692], "frequencies_at_zone_boundary_cm-1": {"M": [-35, 139, 139, 193, 193, 195, 258, 259, 280, 280, 332, 380, 625, 625, 671], "R": [122, 122, 122, 189, 189, 189, 318, 318, 318, 343, 343, 418, 631, 631, 631], "X": [166, 167, 167, 190, 190, 212, 234, 234, 267, 267, 270, 356, 640, 680, 680]}, "dispersion_cm-1": {"(ζ, 0, 0)": {"ζ = 0": [0, 0, 0, 222, 222, 222, 267, 267, 267, 268, 268, 268, 692, 692, 692], "ζ = 1/8*": [52, 52, 82, 223, 223, 235, 260, 262, 262, 267, 267, 273, 686, 691, 691], "ζ = 1/4*": [98, 98, 136, 226, 226, 241, 246, 246, 255, 266, 266, 301, 669, 686, 686], "ζ = 3/8*": [138, 138, 160, 215, 215, 221, 233, 233, 266, 267, 267, 339, 649, 682, 682], "ζ = 1/2": [166, 167, 167, 190, 190, 212, 234, 234, 267, 267, 270, 356, 640, 680, 680]}, "(ζ, ζ, 0)": {"ζ = 0": [0, 0, 0, 222, 222, 222, 267, 267, 267, 268, 268, 268, 692, 692, 692], "ζ = 1/8*": [70, 72, 111, 223, 232, 235, 254, 258, 260, 265, 271, 274, 684, 685, 689], "ζ = 1/4": [102, 122, 169, 203, 223, 228, 233, 261, 262, 275, 287, 308, 661, 663, 680], "ζ = 3/8*": [68, 156, 157, 163, 206, 213, 242, 260, 276, 283, 317, 359, 636, 637, 673], "ζ = 1/2": [-35, 139, 139, 193, 193, 195, 258, 259, 280, 280, 332, 380, 625, 625, 671]}, "(ζ, ζ, ζ)": {"ζ = 0": [0, 0, 0, 222, 222, 222, 267, 267, 267, 268, 268, 268, 692, 692, 692], "ζ = 1/8*": [85, 85, 130, 229, 229, 239, 245, 257, 257, 271, 271, 274, 682, 683, 683], "ζ = 1/4*": [122, 122, 183, 191, 203, 203, 265, 277, 277, 287, 287, 319, 657, 657, 657], "ζ = 3/8*": [118, 118, 142, 188, 188, 190, 295, 307, 307, 321, 321, 385, 636, 636, 637], "ζ = 1/2": [122, 122, 122, 189, 189, 189, 318, 318, 318, 343, 343, 418, 631, 631, 631]}}, "density_of_states": {"bin_width_cm-1": 40, "percent_of_modes": [0, 1, 6, 9, 13, 14, 18, 12, 4, 2, 0, 0, 0, 0, 0, 5, 13, 2], "percent_imaginary": "<0.1"}, "mean_frequency_cm-1": null, "zero_point_energy_meV_per_atom": null, "vibrational_entropy_J_per_K_mol_atoms": null, "isochoric_heat_capacity_J_per_K_mol_atoms": null}, "structure": {"cell": {"a": 4.167}, "sites": [["Ti", "3c", 0, 0.5, 0.5], ["Al", "1a", 0, 0, 0], ["C", "1b", 0.5, 0.5, 0.5]], "relaxed_in": "r²SCAN", "starting_structure": "a calculated one from the Materials Project"}, "ground_state": {"method": "r²SCAN", "program": "our DFT code", "energy_above_hull_meV_per_atom": 0, "magnetic_order": "none"}, "notes_on_the_results": {"notes": ["There are imaginary modes at 1 of the 6 wavevectors that were calculated. The lowest calculated mode is 35i cm⁻¹ at M. It has 100% of its kinetic energy on Ti. Ti moves furthest. So the crystal, as calculated, would distort at 0 K, unless zero-point motion prevents it. Heat can make such a structure stable, which harmonic phonons can't show.", "The sums over the modes don't count as values, since they need every mode to be real. With every imaginary mode taken as a real one of the same size, the sums over the zone give a mean frequency of 313 cm⁻¹, a zero-point energy of 58.2 meV per atom, and at 298 K an entropy of 21.4 and a heat capacity of 20.2 J/(K·mol of atoms). The lowest gap in the spectrum runs from 418 to 625 cm⁻¹."]}, "run_times": {"this_property": ["Our DFT code, r²SCAN single point, 2 runs (5 atoms): 4 s (3,456 k-points) and 5 s (12×12×12 k-mesh) on 4 vCPUs (AMD EPYC).", "Our DFT code, r²SCAN single point, 17 runs: from 10 s (5 atoms, 12×12×12 k-mesh) to 1.9 min (20 atoms, 432 k-points) on 16 vCPUs, summing to 13 min.", "phonopy, phonon spectrum and thermal properties from given force constants (5 atoms): 2 s on 4 vCPUs (Intel Xeon).", "phonopy, phonon density of states from given force constants (5 atoms): 1 s on 4 vCPUs (Intel Xeon).", "phonopy, phonon dispersion from given force constants (5 atoms): 1 s on 4 vCPUs (Intel Xeon).", "Together these used 3.6 vCPU-hours."]}}